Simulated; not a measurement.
{"material": "amorphous GaScO₃ on GaN", "family": "amorphous insulators on GaN and silicon carbide", "design": {"channel": "GaN", "host": "Ga", "guest": "Sc", "share": 0.5, "nitrogen": 0}, "what": "one periodic stack of amorphous GaScO₃ and GaN(0001), with two interfaces", "formula": "Ga144Sc24H18N120O81", "method": "Quenched from the melt with the learned potential PET-MAD, and partly relaxed in r²SCAN with the channel's inner planes held. The barriers use this stack's line-up, HSE06 edges for the channel, and dielectric-dependent PBE0 edges for the vibrating glass. The channel is two mirrored halves, whose backs are capped with hydrogen and face each other across a gap.", "check_against_measurements": {"summary": "Barriers for holes were compared with 18 photoemission values from three groups, mostly of simple oxides on GaN. A change of insulator within one group's values was 0.63 eV off, against 1.03 eV for predicting no change, but among the metal oxides alone it was hardly better than predicting no change. Barriers for electrons failed the same check (1.6 eV off, no better than no change), and oxynitrides, the interface's own dipole and the other properties are unchecked.", "properties": {"barrier for holes": {"bar": "missed, with an error in a change of 0.63 eV, where 0.5 was allowed and predicting no change gives 1.03", "least_change_taken_as_resolved": "0.65 eV"}}, "failed": {"barrier for electrons": "an error in a change of 1.63 eV, against a bar of 0.50 and 1.60 for predicting no change"}}, "known_limit": "Against 12 measured cases on GaN and SiC, ten of this method's conduction edges were within about 0.8 eV, as often high as low. MgO's was about 3 eV too low, and that of an oxide of Al and Ti 1.5 eV too high. So a change in the barrier for electrons between insulators was no better than predicting none.", "caveats": ["By our own rule, a cell is partly crystallised if its cations' strongest Bragg peak is over half a perfect crystal's. Glassy ones have 0.15 to 0.4 of it, and some lie between.", "The hybrid's gaps of these glasses can miss those of real films by about 2 eV either way. Silica's is 9.9 eV against a measured 8.9 (Afanas'ev and Stesmans, 2000), and MgO's barriers on GaN are 2.3 eV for holes and 0.1 for electrons, against a measured 1.2 and 2.8 (Supardan and colleagues, 2019)."], "against_photoemission": "This very pair wasn't compared. In the check's Ga₂O₃ on GaN, the insulator's conduction edge over the channel's valence edge is 0.38 eV below one group's measured value, and the barrier for holes is within 0.1 eV of one group's measured value. This design may miss by another amount.", "quench_ps": 13.8, "partly_crystallised": false, "strongest_bragg_peak_of_the_cations": 0.262, "barriers_ev": {"electrons": 1.664, "holes": 0.614}, "r2scan_gap_at_one_k_point_ev": 2.152, "largest_force_left_ev_angstrom": 0.05, "structure_from_learned_potential": {"lattice_angstrom": [[9.567, 5.524, 0.0], [-9.567, 5.524, 0.0], [0.0, 0.0, 46.201]], "sites_fractional": [["Ga", 0.0044, 0.499, 0.6093], ["Ga", 0.1693, 0.8269, 0.6065], ["Ga", 0.0004, 0.9948, 0.604], ["Ga", 0.1719, 0.3383, 0.6059], ["Ga", 0.3353, 0.666, 0.606], ["Ga", 0.3386, 0.1679, 0.6058], ["Ga", 0.5055, 0.5, 0.6076], ["Ga", 0.6665, 0.8308, 0.6066], ["Ga", 0.4998, 0.9976, 0.6081], ["Ga", 0.6714, 0.3329, 0.6085], ["Ga", 0.8393, 0.6679, 0.6064], ["Ga", 0.8411, 0.1616, 0.6098], ["N", 0.1676, 0.6621, 0.5926], ["N", 0.3345, 0.9982, 0.5937], ["N", 0.169, 0.1671, 0.5936], ["N", 0.34, 0.501, 0.593], ["N", 0.5016, 0.8342, 0.5931], ["N", 0.5041, 0.3333, 0.5932], ["N", 0.6707, 0.6663, 0.5933], ["N", 0.8342, 0.9961, 0.5928], ["N", 0.6716, 0.1636, 0.5959], ["N", 0.839, 0.4997, 0.594], ["N", 0.0052, 0.8311, 0.5923], ["N", 0.0015, 0.332, 0.5939], ["Ga", 0.1661, 0.6653, 0.5508], ["Ga", 0.3336, 0.9994, 0.5511], ["Ga", 0.1673, 0.1672, 0.5508], ["Ga", 0.3346, 0.5003, 0.5508], ["Ga", 0.5002, 0.8338, 0.551], ["Ga", 0.5011, 0.334, 0.5511], ["Ga", 0.6671, 0.6666, 0.5511], ["Ga", 0.8328, 1.0, 0.5508], ["Ga", 0.6677, 0.1663, 0.5523], ["Ga", 0.8345, 0.4997, 0.5516], ["Ga", 0.0005, 0.8323, 0.5504], ["Ga", 0.9996, 0.3333, 0.5515], ["N", 0.0, 0.5, 0.5372], ["N", 0.1667, 0.8333, 0.5372], ["N", 0.0, 0.0, 0.5372], ["N", 0.1667, 0.3333, 0.5372], ["N", 0.3333, 0.6667, 0.5372], ["N", 0.3333, 0.1667, 0.5372], ["N", 0.5, 0.5, 0.5372], ["N", 0.6667, 0.8333, 0.5372], ["N", 0.5, 0.0, 0.5372], ["N", 0.6667, 0.3333, 0.5372], ["N", 0.8333, 0.6667, 0.5372], ["N", 0.8333, 0.1667, 0.5372], ["Ga", 0.0, 0.5, 0.4949], ["Ga", 0.1667, 0.8333, 0.4949], ["Ga", 0.0, 0.0, 0.4949], ["Ga", 0.1667, 0.3333, 0.4949], ["Ga", 0.3333, 0.6667, 0.4949], ["Ga", 0.3333, 0.1667, 0.4949], ["Ga", 0.5, 0.5, 0.4949], ["Ga", 0.6667, 0.8333, 0.4949], ["Ga", 0.5, 0.0, 0.4949], ["Ga", 0.6667, 0.3333, 0.4949], ["Ga", 0.8333, 0.6667, 0.4949], ["Ga", 0.8333, 0.1667, 0.4949], ["N", 0.1667, 0.6667, 0.481], ["N", 0.3333, 1.0, 0.481], ["N", 0.1667, 0.1667, 0.481], ["N", 0.3333, 0.5, 0.481], ["N", 0.5, 0.8333, 0.481], ["N", 0.5, 0.3333, 0.481], ["N", 0.6667, 0.6667, 0.481], ["N", 0.8333, 1.0, 0.481], ["N", 0.6667, 0.1667, 0.481], ["N", 0.8333, 0.5, 0.481], ["N", 0.0, 0.8333, 0.481], ["N", 1.0, 0.3333, 0.481], ["Ga", 0.1667, 0.6667, 0.4386], ["Ga", 0.3333, 1.0, 0.4386], ["Ga", 0.1667, 0.1667, 0.4386], ["Ga", 0.3333, 0.5, 0.4386], ["Ga", 0.5, 0.8333, 0.4386], ["Ga", 0.5, 0.3333, 0.4386], ["Ga", 0.6667, 0.6667, 0.4386], ["Ga", 0.8333, 1.0, 0.4386], ["Ga", 0.6667, 0.1667, 0.4386], ["Ga", 0.8333, 0.5, 0.4386], ["Ga", 0.0, 0.8333, 0.4386], ["Ga", 1.0, 0.3333, 0.4386], ["N", 0.0, 0.5, 0.4248], ["N", 0.1667, 0.8333, 0.4248], ["N", 0.0, 0.0, 0.4248], ["N", 0.1667, 0.3333, 0.4248], ["N", 0.3333, 0.6667, 0.4248], ["N", 0.3333, 0.1667, 0.4248], ["N", 0.5, 0.5, 0.4248], ["N", 0.6667, 0.8333, 0.4248], ["N", 0.5, 0.0, 0.4248], ["N", 0.6667, 0.3333, 0.4248], ["N", 0.8333, 0.6667, 0.4248], ["N", 0.8333, 0.1667, 0.4248], ["Ga", 0.0, 0.5, 0.3824], ["Ga", 0.1667, 0.8333, 0.3824], ["Ga", 0.0, 0.0, 0.3824], ["Ga", 0.1667, 0.3333, 0.3824], ["Ga", 0.3333, 0.6667, 0.3824], ["Ga", 0.3333, 0.1667, 0.3824], ["Ga", 0.5, 0.5, 0.3824], ["Ga", 0.6667, 0.8333, 0.3824], ["Ga", 0.5, 0.0, 0.3824], ["Ga", 0.6667, 0.3333, 0.3824], ["Ga", 0.8333, 0.6667, 0.3824], ["Ga", 0.8333, 0.1667, 0.3824], ["N", 0.1667, 0.6667, 0.3686], ["N", 0.3333, 1.0, 0.3686], ["N", 0.1667, 0.1667, 0.3686], ["N", 0.3333, 0.5, 0.3686], ["N", 0.5, 0.8333, 0.3686], ["N", 0.5, 0.3333, 0.3686], ["N", 0.6667, 0.6667, 0.3686], ["N", 0.8333, 1.0, 0.3686], ["N", 0.6667, 0.1667, 0.3686], ["N", 0.8333, 0.5, 0.3686], ["N", 0.0, 0.8333, 0.3686], ["N", 1.0, 0.3333, 0.3686], ["H", 0.3333, 1.0, 0.3465], ["H", 0.1667, 0.1667, 0.3465], ["H", 0.3333, 0.5, 0.3465], ["H", 0.5, 0.8333, 0.3465], ["H", 0.6667, 0.6667, 0.3465], ["H", 0.6667, 0.1667, 0.3465], ["H", 0.8333, 0.5, 0.3465], ["H", 0.0, 0.8333, 0.3465], ["H", 1.0, 0.3333, 0.3465], ["Ga", 0.0013, 0.5022, 0.0], ["Ga", 0.1706, 0.8369, 0.9985], ["Ga", 0.0003, 0.0008, 0.0075], ["Ga", 0.1679, 0.3369, 0.001], ["Ga", 0.3362, 0.6684, 0.001], ["Ga", 0.3354, 0.1637, 0.9991], ["Ga", 0.5004, 0.4987, 0.0019], ["Ga", 0.6682, 0.8362, 0.9997], ["Ga", 0.5049, 0.0035, 0.0], ["Ga", 0.6684, 0.3357, 0.9997], ["Ga", 0.8316, 0.6632, 0.9979], ["Ga", 0.8347, 0.1685, 0.9997], ["N", 0.1677, 0.6698, 0.0135], ["N", 0.3348, 0.9997, 0.0138], ["N", 0.1691, 0.168, 0.0137], ["N", 0.3336, 0.5005, 0.015], ["N", 0.5038, 0.8373, 0.0147], ["N", 0.4985, 0.3303, 0.0143], ["N", 0.6697, 0.6689, 0.0134], ["N", 0.8343, 0.002, 0.0145], ["N", 0.6703, 0.1697, 0.0139], ["N", 0.8347, 0.501, 0.0141], ["N", 0.0001, 0.8322, 0.0128], ["N", 0.0006, 0.3347, 0.0141], ["Ga", 0.1668, 0.667, 0.0559], ["Ga", 0.3337, 0.9998, 0.0559], ["Ga", 0.1692, 0.1688, 0.0569], ["Ga", 0.3336, 0.5006, 0.0567], ["Ga", 0.5005, 0.8342, 0.0563], ["Ga", 0.5001, 0.3326, 0.0562], ["Ga", 0.6677, 0.6673, 0.0558], ["Ga", 0.8315, 0.0002, 0.0571], ["Ga", 0.667, 0.1673, 0.056], ["Ga", 0.8333, 0.4997, 0.056], ["Ga", 0.9999, 0.8307, 0.0564], ["Ga", 0.9998, 0.3337, 0.0561], ["N", 0.0, 0.5, 0.0701], ["N", 0.1667, 0.8333, 0.0701], ["N", 0.0, 0.0, 0.0701], ["N", 0.1667, 0.3333, 0.0701], ["N", 0.3333, 0.6667, 0.0701], ["N", 0.3333, 0.1667, 0.0701], ["N", 0.5, 0.5, 0.0701], ["N", 0.6667, 0.8333, 0.0701], ["N", 0.5, 0.0, 0.0701], ["N", 0.6667, 0.3333, 0.0701], ["N", 0.8333, 0.6667, 0.0701], ["N", 0.8333, 0.1667, 0.0701], ["Ga", 0.0, 0.5, 0.1124], ["Ga", 0.1667, 0.8333, 0.1124], ["Ga", 0.0, 0.0, 0.1124], ["Ga", 0.1667, 0.3333, 0.1124], ["Ga", 0.3333, 0.6667, 0.1124], ["Ga", 0.3333, 0.1667, 0.1124], ["Ga", 0.5, 0.5, 0.1124], ["Ga", 0.6667, 0.8333, 0.1124], ["Ga", 0.5, 0.0, 0.1124], ["Ga", 0.6667, 0.3333, 0.1124], ["Ga", 0.8333, 0.6667, 0.1124], ["Ga", 0.8333, 0.1667, 0.1124], ["N", 0.1667, 0.6667, 0.1263], ["N", 0.3333, 1.0, 0.1263], ["N", 0.1667, 0.1667, 0.1263], ["N", 0.3333, 0.5, 0.1263], ["N", 0.5, 0.8333, 0.1263], ["N", 0.5, 0.3333, 0.1263], ["N", 0.6667, 0.6667, 0.1263], ["N", 0.8333, 1.0, 0.1263], ["N", 0.6667, 0.1667, 0.1263], ["N", 0.8333, 0.5, 0.1263], ["N", 0.0, 0.8333, 0.1263], ["N", 1.0, 0.3333, 0.1263], ["Ga", 0.1667, 0.6667, 0.1686], ["Ga", 0.3333, 1.0, 0.1686], ["Ga", 0.1667, 0.1667, 0.1686], ["Ga", 0.3333, 0.5, 0.1686], ["Ga", 0.5, 0.8333, 0.1686], ["Ga", 0.5, 0.3333, 0.1686], ["Ga", 0.6667, 0.6667, 0.1686], ["Ga", 0.8333, 1.0, 0.1686], ["Ga", 0.6667, 0.1667, 0.1686], ["Ga", 0.8333, 0.5, 0.1686], ["Ga", 0.0, 0.8333, 0.1686], ["Ga", 1.0, 0.3333, 0.1686], ["N", 0.0, 0.5, 0.1825], ["N", 0.1667, 0.8333, 0.1825], ["N", 0.0, 0.0, 0.1825], ["N", 0.1667, 0.3333, 0.1825], ["N", 0.3333, 0.6667, 0.1825], ["N", 0.3333, 0.1667, 0.1825], ["N", 0.5, 0.5, 0.1825], ["N", 0.6667, 0.8333, 0.1825], ["N", 0.5, 0.0, 0.1825], ["N", 0.6667, 0.3333, 0.1825], ["N", 0.8333, 0.6667, 0.1825], ["N", 0.8333, 0.1667, 0.1825], ["Ga", 0.0, 0.5, 0.2249], ["Ga", 0.1667, 0.8333, 0.2249], ["Ga", 0.0, 0.0, 0.2249], ["Ga", 0.1667, 0.3333, 0.2249], ["Ga", 0.3333, 0.6667, 0.2249], ["Ga", 0.3333, 0.1667, 0.2249], ["Ga", 0.5, 0.5, 0.2249], ["Ga", 0.6667, 0.8333, 0.2249], ["Ga", 0.5, 0.0, 0.2249], ["Ga", 0.6667, 0.3333, 0.2249], ["Ga", 0.8333, 0.6667, 0.2249], ["Ga", 0.8333, 0.1667, 0.2249], ["N", 0.1667, 0.6667, 0.2387], ["N", 0.3333, 1.0, 0.2387], ["N", 0.1667, 0.1667, 0.2387], ["N", 0.3333, 0.5, 0.2387], ["N", 0.5, 0.8333, 0.2387], ["N", 0.5, 0.3333, 0.2387], ["N", 0.6667, 0.6667, 0.2387], ["N", 0.8333, 1.0, 0.2387], ["N", 0.6667, 0.1667, 0.2387], ["N", 0.8333, 0.5, 0.2387], ["N", 0.0, 0.8333, 0.2387], ["N", 1.0, 0.3333, 0.2387], ["H", 0.3333, 1.0, 0.2608], ["H", 0.1667, 0.1667, 0.2608], ["H", 0.3333, 0.5, 0.2608], ["H", 0.5, 0.8333, 0.2608], ["H", 0.6667, 0.6667, 0.2608], ["H", 0.6667, 0.1667, 0.2608], ["H", 0.8333, 0.5, 0.2608], ["H", 0.0, 0.8333, 0.2608], ["H", 1.0, 0.3333, 0.2608], ["Sc", 0.7417, 0.6784, 0.7784], ["O", 0.7237, 0.5243, 0.6998], ["Ga", 0.6859, 0.1486, 0.7072], ["O", 0.4383, 0.5014, 0.7081], ["O", 0.1832, 0.3238, 0.7556], ["Sc", 0.1804, 0.6548, 0.6753], ["O", 0.9078, 0.8257, 0.8041], ["Sc", 0.4105, 0.3288, 0.8787], ["O", 0.6929, 0.7814, 0.7048], ["O", 0.1726, 0.843, 0.9581], ["O", 0.8536, 0.1679, 0.9599], ["Sc", 0.8231, 0.95, 0.6756], ["O", 0.9029, 0.1102, 0.7818], ["O", 0.1327, 0.1128, 0.8045], ["O", 0.8153, 0.7248, 0.8651], ["Ga", 0.6443, 0.3224, 0.7868], ["O", 0.005, 0.4191, 0.7481], ["O", 0.8803, 0.6833, 0.7476], ["O", 0.4148, 0.7316, 0.6952], ["O", 0.001, 0.0168, 0.8552], ["O", 0.987, 0.6244, 0.8382], ["O", 0.951, 0.8607, 0.6964], ["Sc", 0.2522, 0.1938, 0.7699], ["O", 0.0878, 0.4273, 0.8035], ["Ga", 0.9228, 0.8857, 0.8859], ["O", 0.6778, 0.8538, 0.9603], ["O", 0.6621, 0.6421, 0.9158], ["O", 0.8908, 0.1528, 0.6479], ["Sc", 0.6851, 0.9951, 0.7787], ["O", 0.5253, 0.5151, 0.648], ["Ga", 0.1592, 0.1629, 0.6567], ["Sc", 0.1082, 0.8135, 0.7404], ["Sc", 0.1547, 0.7458, 0.8683], ["O", 0.6691, 0.1691, 0.9133], ["O", 0.2182, 0.9753, 0.69], ["O", 0.059, 0.659, 0.7087], ["Ga", 0.6852, 0.4962, 0.9341], ["O", 0.4926, 0.4954, 0.9624], ["O", 0.1954, 0.3403, 0.6467], ["Sc", 0.5239, 0.673, 0.9399], ["O", 0.6314, 0.0772, 0.7448], ["O", 0.4717, 0.8678, 0.8005], ["O", 0.5062, 0.8204, 0.9151], ["O", 0.9747, 0.3158, 0.9068], ["Ga", 0.1713, 0.0864, 0.7134], ["Sc", 0.3499, 0.6534, 0.8861], ["O", 0.1335, 0.7476, 0.7817], ["O", 0.3632, 0.6887, 0.9623], ["O", 0.7122, 0.2097, 0.8012], ["O", 0.6619, 0.8449, 0.6463], ["O", 0.2287, 0.276, 0.8598], ["O", 0.1802, 0.5738, 0.8624], ["O", 0.5777, 0.5508, 0.7541], ["O", 0.3384, 0.6677, 0.6455], ["O", 0.0566, 0.8582, 0.9063], ["Ga", 0.1918, 0.4799, 0.7364], ["O", 0.6686, 0.8127, 0.7662], ["O", 0.8402, 0.64, 0.9588], ["O", 0.5095, 0.3317, 0.9177], ["O", 0.8629, 0.9976, 0.9045], ["Sc", 0.4602, 0.1029, 0.7439], ["O", 0.324, 0.1548, 0.9591], ["O", 0.7379, 0.9746, 0.8231], ["Ga", 0.3196, 0.78, 0.7754], ["Sc", 0.0009, 0.3243, 0.6724], ["Sc", 0.7166, 0.0059, 0.9294], ["Sc", 0.328, 0.3384, 0.9383], ["Sc", 0.8789, 0.4708, 0.7266], ["O", 0.3768, 0.0215, 0.9135], ["O", 0.1991, 0.1695, 0.9116], ["Ga", 0.5314, 0.1814, 0.937], ["O", 0.6838, 0.0043, 0.6887], ["Sc", 0.3706, 0.5316, 0.672], ["O", 0.1499, 0.7917, 0.6464], ["O", 0.6076, 0.0454, 0.8584], ["O", 0.8473, 0.6801, 0.647], ["O", 0.8476, 0.3113, 0.6993], ["O", 0.0115, 0.4974, 0.9599], ["O", 0.5212, 0.1535, 0.6999], ["O", 0.1674, 0.8956, 0.8403], ["O", 0.4658, 0.9771, 0.649], ["O", 0.3732, 0.503, 0.9087], ["O", 0.3516, 0.2174, 0.7284], ["Ga", 0.3916, 0.0692, 0.6709], ["O", 0.1758, 0.4782, 0.6958], ["Ga", 0.7598, 0.1672, 0.8365], ["Sc", 0.0108, 0.6605, 0.9342], ["O", 0.4468, 0.2102, 0.7808], ["Ga", 0.0054, 0.3355, 0.9458], ["Ga", 0.8029, 0.709, 0.714], ["O", 0.3655, 0.8432, 0.864], ["Ga", 0.0199, 0.2974, 0.7759], ["O", 0.6561, 0.339, 0.9603], ["Ga", 0.8143, 0.3311, 0.8973], ["Ga", 0.0454, 0.7792, 0.8123], ["Ga", 0.6886, 0.5124, 0.6602], ["Ga", 0.6309, 0.6505, 0.8765], ["O", 0.325, 0.1627, 0.6468], ["O", 0.6826, 0.3558, 0.7468], ["O", 0.0762, 0.1538, 0.6921], ["O", 0.7984, 0.3572, 0.8577], ["Sc", 0.0406, 0.1929, 0.8804], ["O", 0.4002, 0.1578, 0.8606], ["O", 0.1626, 0.3351, 0.9608], ["Sc", 0.2065, 0.0949, 0.8416], ["O", 0.3247, 0.9028, 0.7463], ["Sc", 0.0209, 0.4447, 0.8388], ["Sc", 0.5365, 0.4066, 0.7255], ["Sc", 0.5234, 0.6892, 0.7327], ["Ga", 0.5407, 0.8705, 0.8383], ["Ga", 0.029, 0.8335, 0.6643], ["O", 0.9407, 0.2333, 0.8491], ["O", 0.7186, 0.4993, 0.8042], ["Ga", 0.526, 0.8617, 0.6684], ["O", 0.0151, 0.984, 0.6447], ["O", 0.8373, 0.5012, 0.911], ["Sc", 0.3552, 0.8374, 0.9381], ["O", 0.1249, 0.0037, 0.749], ["O", 0.1942, 0.7041, 0.9111], ["O", 0.5107, 0.0195, 0.9602], ["O", 0.5231, 0.7165, 0.8595], ["O", 0.0311, 0.4918, 0.6492], ["Ga", 0.4491, 0.0332, 0.8746], ["Sc", 0.7732, 0.5262, 0.8461], ["Ga", 0.9309, 0.0067, 0.8132], ["O", 0.33, 0.6419, 0.7538], ["O", 0.6695, 0.3501, 0.6473], ["O", 0.5785, 0.4786, 0.8603], ["Ga", 0.2088, 0.0165, 0.9266]]}, "structure_after_r2scan": {"lattice_angstrom": [[9.567, 5.524, 0.0], [-9.567, 5.524, 0.0], [0.0, 0.0, 46.201]], "sites_fractional": [["Ga", 0.0033, 0.4991, 0.6095], ["Ga", 0.1671, 0.8266, 0.607], ["Ga", 0.9986, 0.9944, 0.6041], ["Ga", 0.1702, 0.3379, 0.6061], ["Ga", 0.3336, 0.6658, 0.6062], ["Ga", 0.3366, 0.1681, 0.606], ["Ga", 0.5035, 0.5, 0.6075], ["Ga", 0.665, 0.8313, 0.6069], ["Ga", 0.498, 0.9976, 0.6084], ["Ga", 0.6698, 0.3334, 0.6084], ["Ga", 0.8376, 0.6677, 0.6065], ["Ga", 0.8396, 0.1619, 0.6098], ["N", 0.1664, 0.6626, 0.5927], ["N", 0.3327, 0.9982, 0.5939], ["N", 0.1673, 0.167, 0.5934], ["N", 0.3381, 0.5008, 0.5929], ["N", 0.5, 0.8344, 0.5932], ["N", 0.5022, 0.3331, 0.5931], ["N", 0.6694, 0.6668, 0.5933], ["N", 0.833, 0.9962, 0.5928], ["N", 0.6698, 0.1637, 0.5959], ["N", 0.8381, 0.4999, 0.594], ["N", 0.0038, 0.8308, 0.5923], ["N", 0.0006, 0.3321, 0.5939], ["Ga", 0.1659, 0.6654, 0.5511], ["Ga", 0.3334, 0.9994, 0.5513], ["Ga", 0.1671, 0.1673, 0.5509], ["Ga", 0.3344, 0.5003, 0.551], ["Ga", 0.5, 0.8338, 0.5512], ["Ga", 0.5009, 0.3339, 0.5512], ["Ga", 0.667, 0.6668, 0.5512], ["Ga", 0.8326, 0.9999, 0.551], ["Ga", 0.6675, 0.1663, 0.5524], ["Ga", 0.8345, 0.4999, 0.5517], ["Ga", 0.0004, 0.8323, 0.5505], ["Ga", 0.9995, 0.3334, 0.5517], ["N", 0.0, 0.5, 0.5372], ["N", 0.1667, 0.8333, 0.5372], ["N", 0.0, 0.0, 0.5372], ["N", 0.1667, 0.3333, 0.5372], ["N", 0.3333, 0.6667, 0.5372], ["N", 0.3333, 0.1667, 0.5372], ["N", 0.5, 0.5, 0.5372], ["N", 0.6667, 0.8333, 0.5372], ["N", 0.5, 0.0, 0.5372], ["N", 0.6667, 0.3333, 0.5372], ["N", 0.8333, 0.6667, 0.5372], ["N", 0.8333, 0.1667, 0.5372], ["Ga", 0.0, 0.5, 0.4949], ["Ga", 0.1667, 0.8333, 0.4949], ["Ga", 0.0, 0.0, 0.4949], ["Ga", 0.1667, 0.3333, 0.4949], ["Ga", 0.3333, 0.6667, 0.4949], ["Ga", 0.3333, 0.1667, 0.4949], ["Ga", 0.5, 0.5, 0.4949], ["Ga", 0.6667, 0.8333, 0.4949], ["Ga", 0.5, 0.0, 0.4949], ["Ga", 0.6667, 0.3333, 0.4949], ["Ga", 0.8333, 0.6667, 0.4949], ["Ga", 0.8333, 0.1667, 0.4949], ["N", 0.1667, 0.6667, 0.481], ["N", 0.3333, 1.0, 0.481], ["N", 0.1667, 0.1667, 0.481], ["N", 0.3333, 0.5, 0.481], ["N", 0.5, 0.8333, 0.481], ["N", 0.5, 0.3333, 0.481], ["N", 0.6667, 0.6667, 0.481], ["N", 0.8333, 1.0, 0.481], ["N", 0.6667, 0.1667, 0.481], ["N", 0.8333, 0.5, 0.481], ["N", 0.0, 0.8333, 0.481], ["N", 1.0, 0.3333, 0.481], ["Ga", 0.1667, 0.6667, 0.4386], ["Ga", 0.3333, 1.0, 0.4386], ["Ga", 0.1667, 0.1667, 0.4386], ["Ga", 0.3333, 0.5, 0.4386], ["Ga", 0.5, 0.8333, 0.4386], ["Ga", 0.5, 0.3333, 0.4386], ["Ga", 0.6667, 0.6667, 0.4386], ["Ga", 0.8333, 1.0, 0.4386], ["Ga", 0.6667, 0.1667, 0.4386], ["Ga", 0.8333, 0.5, 0.4386], ["Ga", 0.0, 0.8333, 0.4386], ["Ga", 1.0, 0.3333, 0.4386], ["N", 0.0, 0.5, 0.4248], ["N", 0.1667, 0.8333, 0.4248], ["N", 0.0, 0.0, 0.4248], ["N", 0.1667, 0.3333, 0.4248], ["N", 0.3333, 0.6667, 0.4248], ["N", 0.3333, 0.1667, 0.4248], ["N", 0.5, 0.5, 0.4248], ["N", 0.6667, 0.8333, 0.4248], ["N", 0.5, 0.0, 0.4248], ["N", 0.6667, 0.3333, 0.4248], ["N", 0.8333, 0.6667, 0.4248], ["N", 0.8333, 0.1667, 0.4248], ["Ga", 0.0, 0.5, 0.3824], ["Ga", 0.1667, 0.8333, 0.3824], ["Ga", 0.0, 0.0, 0.3824], ["Ga", 0.1667, 0.3333, 0.3824], ["Ga", 0.3333, 0.6667, 0.3824], ["Ga", 0.3333, 0.1667, 0.3824], ["Ga", 0.5, 0.5, 0.3824], ["Ga", 0.6667, 0.8333, 0.3824], ["Ga", 0.5, 0.0, 0.3824], ["Ga", 0.6667, 0.3333, 0.3824], ["Ga", 0.8333, 0.6667, 0.3824], ["Ga", 0.8333, 0.1667, 0.3824], ["N", 0.1667, 0.6667, 0.3686], ["N", 0.3333, 1.0, 0.3686], ["N", 0.1667, 0.1667, 0.3686], ["N", 0.3333, 0.5, 0.3686], ["N", 0.5, 0.8333, 0.3686], ["N", 0.5, 0.3333, 0.3686], ["N", 0.6667, 0.6667, 0.3686], ["N", 0.8333, 1.0, 0.3686], ["N", 0.6667, 0.1667, 0.3686], ["N", 0.8333, 0.5, 0.3686], ["N", 0.0, 0.8333, 0.3686], ["N", 1.0, 0.3333, 0.3686], ["H", 0.3333, 1.0, 0.3465], ["H", 0.1667, 0.1667, 0.3465], ["H", 0.3333, 0.5, 0.3465], ["H", 0.5, 0.8333, 0.3465], ["H", 0.6667, 0.6667, 0.3465], ["H", 0.6667, 0.1667, 0.3465], ["H", 0.8333, 0.5, 0.3465], ["H", 0.0, 0.8333, 0.3465], ["H", 1.0, 0.3333, 0.3465], ["Ga", 0.9977, 0.5026, 0.9999], ["Ga", 0.1663, 0.837, 0.9985], ["Ga", 0.9977, 0.0012, 0.0069], ["Ga", 0.1637, 0.3372, 0.0007], ["Ga", 0.3322, 0.669, 0.0008], ["Ga", 0.3323, 0.1643, 0.9989], ["Ga", 0.4967, 0.4989, 0.0014], ["Ga", 0.6644, 0.8364, 0.9994], ["Ga", 0.5009, 0.0033, 0.9995], ["Ga", 0.6648, 0.3358, 0.9992], ["Ga", 0.8272, 0.663, 0.9979], ["Ga", 0.8309, 0.1682, 0.9995], ["N", 0.164, 0.67, 0.0136], ["N", 0.3315, 1.0, 0.0137], ["N", 0.1664, 0.1689, 0.0136], ["N", 0.3302, 0.5009, 0.0147], ["N", 0.5003, 0.8375, 0.0145], ["N", 0.4958, 0.3311, 0.0141], ["N", 0.6657, 0.6691, 0.0133], ["N", 0.8314, 0.002, 0.0143], ["N", 0.6665, 0.1697, 0.0136], ["N", 0.8311, 0.5009, 0.0139], ["N", 0.9963, 0.8321, 0.0129], ["N", 0.9969, 0.3349, 0.014], ["Ga", 0.1664, 0.667, 0.0557], ["Ga", 0.3335, 0.9999, 0.0557], ["Ga", 0.169, 0.1689, 0.0566], ["Ga", 0.3333, 0.5006, 0.0564], ["Ga", 0.5, 0.8343, 0.0561], ["Ga", 0.4998, 0.3328, 0.056], ["Ga", 0.6671, 0.6672, 0.0556], ["Ga", 0.831, 0.0002, 0.0569], ["Ga", 0.6663, 0.1673, 0.0557], ["Ga", 0.8328, 0.4996, 0.0558], ["Ga", 0.9995, 0.8307, 0.0562], ["Ga", 0.9994, 0.3338, 0.056], ["N", 0.0, 0.5, 0.0701], ["N", 0.1667, 0.8333, 0.0701], ["N", 0.0, 0.0, 0.0701], ["N", 0.1667, 0.3333, 0.0701], ["N", 0.3333, 0.6667, 0.0701], ["N", 0.3333, 0.1667, 0.0701], ["N", 0.5, 0.5, 0.0701], ["N", 0.6667, 0.8333, 0.0701], ["N", 0.5, 0.0, 0.0701], ["N", 0.6667, 0.3333, 0.0701], ["N", 0.8333, 0.6667, 0.0701], ["N", 0.8333, 0.1667, 0.0701], ["Ga", 0.0, 0.5, 0.1124], ["Ga", 0.1667, 0.8333, 0.1124], ["Ga", 0.0, 0.0, 0.1124], ["Ga", 0.1667, 0.3333, 0.1124], ["Ga", 0.3333, 0.6667, 0.1124], ["Ga", 0.3333, 0.1667, 0.1124], ["Ga", 0.5, 0.5, 0.1124], ["Ga", 0.6667, 0.8333, 0.1124], ["Ga", 0.5, 0.0, 0.1124], ["Ga", 0.6667, 0.3333, 0.1124], ["Ga", 0.8333, 0.6667, 0.1124], ["Ga", 0.8333, 0.1667, 0.1124], ["N", 0.1667, 0.6667, 0.1263], ["N", 0.3333, 1.0, 0.1263], ["N", 0.1667, 0.1667, 0.1263], ["N", 0.3333, 0.5, 0.1263], ["N", 0.5, 0.8333, 0.1263], ["N", 0.5, 0.3333, 0.1263], ["N", 0.6667, 0.6667, 0.1263], ["N", 0.8333, 1.0, 0.1263], ["N", 0.6667, 0.1667, 0.1263], ["N", 0.8333, 0.5, 0.1263], ["N", 0.0, 0.8333, 0.1263], ["N", 1.0, 0.3333, 0.1263], ["Ga", 0.1667, 0.6667, 0.1686], ["Ga", 0.3333, 1.0, 0.1686], ["Ga", 0.1667, 0.1667, 0.1686], ["Ga", 0.3333, 0.5, 0.1686], ["Ga", 0.5, 0.8333, 0.1686], ["Ga", 0.5, 0.3333, 0.1686], ["Ga", 0.6667, 0.6667, 0.1686], ["Ga", 0.8333, 1.0, 0.1686], ["Ga", 0.6667, 0.1667, 0.1686], ["Ga", 0.8333, 0.5, 0.1686], ["Ga", 0.0, 0.8333, 0.1686], ["Ga", 1.0, 0.3333, 0.1686], ["N", 0.0, 0.5, 0.1825], ["N", 0.1667, 0.8333, 0.1825], ["N", 0.0, 0.0, 0.1825], ["N", 0.1667, 0.3333, 0.1825], ["N", 0.3333, 0.6667, 0.1825], ["N", 0.3333, 0.1667, 0.1825], ["N", 0.5, 0.5, 0.1825], ["N", 0.6667, 0.8333, 0.1825], ["N", 0.5, 0.0, 0.1825], ["N", 0.6667, 0.3333, 0.1825], ["N", 0.8333, 0.6667, 0.1825], ["N", 0.8333, 0.1667, 0.1825], ["Ga", 0.0, 0.5, 0.2249], ["Ga", 0.1667, 0.8333, 0.2249], ["Ga", 0.0, 0.0, 0.2249], ["Ga", 0.1667, 0.3333, 0.2249], ["Ga", 0.3333, 0.6667, 0.2249], ["Ga", 0.3333, 0.1667, 0.2249], ["Ga", 0.5, 0.5, 0.2249], ["Ga", 0.6667, 0.8333, 0.2249], ["Ga", 0.5, 0.0, 0.2249], ["Ga", 0.6667, 0.3333, 0.2249], ["Ga", 0.8333, 0.6667, 0.2249], ["Ga", 0.8333, 0.1667, 0.2249], ["N", 0.1667, 0.6667, 0.2387], ["N", 0.3333, 1.0, 0.2387], ["N", 0.1667, 0.1667, 0.2387], ["N", 0.3333, 0.5, 0.2387], ["N", 0.5, 0.8333, 0.2387], ["N", 0.5, 0.3333, 0.2387], ["N", 0.6667, 0.6667, 0.2387], ["N", 0.8333, 1.0, 0.2387], ["N", 0.6667, 0.1667, 0.2387], ["N", 0.8333, 0.5, 0.2387], ["N", 0.0, 0.8333, 0.2387], ["N", 1.0, 0.3333, 0.2387], ["H", 0.3333, 1.0, 0.2608], ["H", 0.1667, 0.1667, 0.2608], ["H", 0.3333, 0.5, 0.2608], ["H", 0.5, 0.8333, 0.2608], ["H", 0.6667, 0.6667, 0.2608], ["H", 0.6667, 0.1667, 0.2608], ["H", 0.8333, 0.5, 0.2608], ["H", 0.0, 0.8333, 0.2608], ["H", 1.0, 0.3333, 0.2608], ["Sc", 0.7263, 0.6768, 0.7786], ["O", 0.7128, 0.5236, 0.6998], ["Ga", 0.6764, 0.1483, 0.708], ["O", 0.4277, 0.5001, 0.7077], ["O", 0.1675, 0.3182, 0.7556], ["Sc", 0.1767, 0.6554, 0.6763], ["O", 0.8917, 0.8237, 0.8041], ["Sc", 0.3929, 0.3281, 0.8786], ["O", 0.6803, 0.7795, 0.7045], ["O", 0.1621, 0.8422, 0.9582], ["O", 0.8445, 0.1685, 0.9598], ["Sc", 0.8171, 0.9519, 0.6762], ["O", 0.8867, 0.1068, 0.782], ["O", 0.116, 0.11, 0.8044], ["O", 0.8001, 0.7241, 0.865], ["Ga", 0.6305, 0.3211, 0.7868], ["O", 0.9928, 0.4169, 0.7482], ["O", 0.8664, 0.6817, 0.7476], ["O", 0.4033, 0.7337, 0.6954], ["O", 0.9834, 0.0148, 0.8556], ["O", 0.9692, 0.6209, 0.8382], ["O", 0.9397, 0.8585, 0.6962], ["Sc", 0.2389, 0.1909, 0.7703], ["O", 0.0736, 0.4247, 0.8037], ["Ga", 0.9065, 0.8837, 0.8863], ["O", 0.6665, 0.8532, 0.9601], ["O", 0.6493, 0.6421, 0.9154], ["O", 0.8876, 0.1531, 0.6478], ["Sc", 0.6692, 0.9915, 0.7792], ["O", 0.5201, 0.5152, 0.6477], ["Ga", 0.1541, 0.1618, 0.6571], ["Sc", 0.0928, 0.8094, 0.7412], ["Sc", 0.1374, 0.7428, 0.8685], ["O", 0.6573, 0.1696, 0.9134], ["O", 0.2082, 0.9763, 0.6894], ["O", 0.0492, 0.6586, 0.7087], ["Ga", 0.6721, 0.4968, 0.9341], ["O", 0.4863, 0.496, 0.9619], ["O", 0.1922, 0.3394, 0.6467], ["Sc", 0.5127, 0.6742, 0.9396], ["O", 0.617, 0.0739, 0.7451], ["O", 0.4563, 0.8639, 0.8004], ["O", 0.4921, 0.8188, 0.9148], ["O", 0.9625, 0.3184, 0.9067], ["Ga", 0.1605, 0.0844, 0.7137], ["Sc", 0.3323, 0.6498, 0.886], ["O", 0.1174, 0.744, 0.7824], ["O", 0.3512, 0.6874, 0.962], ["O", 0.6982, 0.2092, 0.8013], ["O", 0.6583, 0.8482, 0.6463], ["O", 0.2102, 0.273, 0.8601], ["O", 0.162, 0.5712, 0.8626], ["O", 0.5658, 0.5504, 0.7537], ["O", 0.3344, 0.6656, 0.6454], ["O", 0.043, 0.8587, 0.9065], ["Ga", 0.179, 0.4758, 0.7367], ["O", 0.6539, 0.8106, 0.7659], ["O", 0.8293, 0.6412, 0.9587], ["O", 0.4983, 0.3319, 0.9172], ["O", 0.8478, 0.9984, 0.9046], ["Sc", 0.4461, 0.099, 0.7443], ["O", 0.3193, 0.1554, 0.9588], ["O", 0.7209, 0.9715, 0.8232], ["Ga", 0.3031, 0.775, 0.7758], ["Sc", 0.9918, 0.3235, 0.6731], ["Sc", 0.702, 0.0076, 0.9297], ["Sc", 0.3179, 0.3383, 0.9382], ["Sc", 0.8675, 0.4702, 0.727], ["O", 0.3631, 0.0201, 0.9133], ["O", 0.187, 0.169, 0.912], ["Ga", 0.5182, 0.1816, 0.9369], ["O", 0.678, 0.0066, 0.6889], ["Sc", 0.3611, 0.5262, 0.6714], ["O", 0.1446, 0.7903, 0.6468], ["O", 0.588, 0.0442, 0.858], ["O", 0.8432, 0.6797, 0.6469], ["O", 0.8375, 0.3109, 0.6995], ["O", 0.0024, 0.4979, 0.9598], ["O", 0.5109, 0.151, 0.7003], ["O", 0.149, 0.8928, 0.8407], ["O", 0.4606, 0.9766, 0.6491], ["O", 0.3591, 0.4995, 0.9085], ["O", 0.3396, 0.215, 0.7285], ["Ga", 0.3841, 0.0674, 0.6711], ["O", 0.1672, 0.4763, 0.696], ["Ga", 0.7423, 0.1674, 0.837], ["Sc", 0.9985, 0.6595, 0.9344], ["O", 0.4335, 0.208, 0.7808], ["Ga", 0.9957, 0.3358, 0.9457], ["Ga", 0.7908, 0.7084, 0.714], ["O", 0.3475, 0.8399, 0.8638], ["Ga", 0.0055, 0.294, 0.7764], ["O", 0.6462, 0.3392, 0.96], ["Ga", 0.8011, 0.3322, 0.8977], ["Ga", 0.0279, 0.7765, 0.8128], ["Ga", 0.6834, 0.5131, 0.6603], ["Ga", 0.6157, 0.6497, 0.8762], ["O", 0.3211, 0.1635, 0.6468], ["O", 0.6707, 0.3546, 0.7468], ["O", 0.0675, 0.1527, 0.6919], ["O", 0.7807, 0.355, 0.858], ["Sc", 0.023, 0.1909, 0.8807], ["O", 0.3818, 0.156, 0.8607], ["O", 0.1532, 0.3349, 0.9606], ["Sc", 0.1884, 0.0925, 0.8418], ["O", 0.3092, 0.8989, 0.7468], ["Sc", 0.0037, 0.4423, 0.8388], ["Sc", 0.5252, 0.4054, 0.7255], ["Sc", 0.5109, 0.6881, 0.7328], ["Ga", 0.5253, 0.8691, 0.8385], ["Ga", 0.0245, 0.8332, 0.665], ["O", 0.9228, 0.2304, 0.8493], ["O", 0.703, 0.4975, 0.8042], ["Ga", 0.5209, 0.8615, 0.669], ["O", 0.0123, 0.9834, 0.6445], ["O", 0.8254, 0.5032, 0.9108], ["Sc", 0.3425, 0.8367, 0.9378], ["O", 0.1114, 0.0003, 0.7489], ["O", 0.1805, 0.7025, 0.9111], ["O", 0.5022, 0.0186, 0.9597], ["O", 0.5065, 0.7141, 0.8594], ["O", 0.0282, 0.4907, 0.6491], ["Ga", 0.4292, 0.0298, 0.8741], ["Sc", 0.7561, 0.5239, 0.8462], ["Ga", 0.9136, 0.0042, 0.8136], ["O", 0.3163, 0.6394, 0.7537], ["O", 0.6656, 0.3518, 0.647], ["O", 0.5615, 0.4778, 0.8599], ["Ga", 0.1963, 0.0158, 0.9264]]}, "definitions": "The barrier for holes is the channel's valence edge less the insulator's, and that for electrons is the insulator's conduction edge less the channel's. By our own rule, the glass's valence edge passes over one filled level for every 20 anions, which in oxides usually puts it 0.2 to 0.7 eV under the highest, and with nitrogen can put it further. Its conduction edge passes over up to as many empty levels that are spread over fewer than ten atoms.", "run_times": ["r²SCAN and HSE06 on the channel's crystal (4 atoms): 11 s on 16 vCPUs (Intel Xeon).", "melt, quench and vibrations of the glass with PET-MAD, 6 runs (115 atoms): 1,742 to 2,979 s each on 4 vCPUs (AMD EPYC, Intel Xeon).", "r²SCAN relaxation of the glass in the DFT code, 6 runs (115 atoms): 110 to 466 s each on 16 vCPUs (AMD EPYC, Intel Xeon).", "levels of the glass in the DFT code, once with HSE06 and twice with dielectric-dependent PBE0, 6 runs (115 atoms): 327 to 579 s each on 16 vCPUs (AMD EPYC).", "melt and quench of the insulator on the channel with PET-MAD, 10 runs (297 atoms): 629 to 1,609 s each on 16 vCPUs (AMD EPYC, Intel Xeon).", "r²SCAN relaxation of the stack in the DFT code, 10 runs (387 atoms): 337 to 1,281 s each on 16 vCPUs (Intel Xeon)."]}